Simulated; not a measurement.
{"formula": "Gd(NO3)3·6H2O", "space_group": "P-1", "property": "magnetic ground state among collinear orders", "method": {"name": "r²SCAN+rVV10", "program": "dft", "known_error": "On compounds whose moments are Gd's in our tests, it told rightly whether a magnet has a net moment or is an antiferromagnet in 74 of 88, and gave a net moment to 14 of the 68 antiferromagnets. Its competing phases and elements may have used any of our builds. Put on one zero, their energies agreed within 0.13 meV per atom in nine of ten, but about one magnetic run in fifty ended in another state."}, "notes": ["The moments are spins alone, and a site's is that within a sphere whose radius is about 0.4 of its atom's shortest bond.", "In a crystal of molecules, the gap in r²SCAN+rVV10 was typically 35 to 45% narrower than by G₀W₀ in our tests."], "caution": "Some of these results are doubtful; see the notes after them.", "structure": {"cell": {"a": 6.544, "b": 8.873, "c": 11.466, "alpha": 70.6, "beta": 89.46, "gamma": 69.67}, "sites": [["N", "2i", 0.078, 0.16, 0.0054], ["N", "2i", 0.0802, 0.1782, 0.6794], ["N", "2i", 0.1842, 0.2642, 0.3157], ["H", "2i", 0.1851, 0.5363, 0.9949], ["H", "2i", 0.2218, 0.5219, 0.4916], ["H", "2i", 0.2256, 0.8359, 0.4383], ["H", "2i", 0.2745, 0.8294, 0.8896], ["H", "2i", 0.3089, 0.7245, 0.1601], ["H", "2i", 0.3742, 0.6823, 0.6352], ["H", "2i", 0.3901, 0.6726, 0.7765], ["H", "2i", 0.3783, 0.8845, 0.1139], ["H", "2i", 0.3871, 0.3633, 0.0254], ["H", "2i", 0.4275, 0.3505, 0.552], ["H", "2i", 0.3969, 0.903, 0.4712], ["H", "2i", 0.451, 0.8766, 0.8102], ["Gd", "2i", 0.1972, 0.4156, 0.7711], ["O", "2i", -0.0006, 0.0791, 0.0913], ["O", "2i", 0.0442, 0.0783, 0.6378], ["O", "2i", 0.047, 0.7003, 0.0778], ["O", "2i", 0.0611, 0.6732, 0.3374], ["O", "2i", 0.0812, 0.328, 0.392], ["O", "2i", 0.1116, 0.3448, 0.2012], ["O", "2i", 0.2607, 0.1385, 0.7421], ["O", "2i", 0.2779, 0.1091, 0.9965], ["O", "2i", 0.2747, 0.4561, 0.9578], ["O", "2i", 0.3076, 0.4411, 0.5703], ["O", "2i", 0.3481, 0.1319, 0.3491], ["O", "2i", 0.3799, 0.6087, 0.7222], ["O", "2i", 0.3702, 0.798, 0.4848], ["O", "2i", 0.42, 0.7798, 0.8658], ["O", "2i", 0.4268, 0.7641, 0.1677]], "relaxed_in": "r²SCAN+rVV10", "starting_structure": "a measured one from the Crystallography Open Database"}, "values": {"magnetic_order": "ferromagnetic", "kind_of_order_is_decided_in_this_method": false, "net_moment_μB_per_formula_unit": 7.0, "magnetisation_T": 0.28, "site_moments_μB": {"Gd": 6.88}}, "ground_state": {"method": "r²SCAN+rVV10", "program": "dft", "energy_above_hull_meV_per_atom": 0}, "notes_on_the_results": {"notes": ["The lowest orders that were compared lie within 1 meV per magnetic atom of each other, so in this method the crystal would order only below about 10 K, if at all, unless other pairs of spins couple more strongly.", "Its volume ends 5% smaller than in the measured structure from which it began. The calculation leaves out thermal and zero-point expansion.", "The magnetic order is undecided, since the lowest states are too close to rank with confidence. One of them has opposed spins and no net moment, and the values are for another.", "This is the lowest state found from 16 collinear starts. With the full k-points, and relaxed only where that promised a gain, the best other state, in which the share of Gd–Gd pairs that are opposed is all at 6.22 Å, all at 6.24 Å and all at 7.21 Å, lies within 0.1 meV per Gd of it."]}}